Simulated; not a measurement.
{"formula": "Mn3V(PO4)6", "space_group": "R3", "property": "surface energy and work function", "of": {"face": "(0 1 -1 2)", "terminations": ["half a plane of O, with O at 0.20 Å beneath it as cut", "half a plane of O, with O at 0.20 Å beneath it as cut"]}, "method": {"name": "r²SCAN on a slab", "program": "dft", "known_error": "In our r²SCAN tests on four faces of Fe and Ni, work functions were 0.25 to 1.0 eV too low, and Fe's mean surface energy matched measurement; other magnets' are untested."}, "notes": ["The slab was started in the crystal's magnetic order, and no other was tried at the face.", "The surface stress is rough: in our test on one face of a metal, it went from 0.8 to 1.9 N/m with the mesh and the thickness.", "The moments are sizes, for each element's outermost atoms, however deep those lie. Each is within a sphere whose radius is about 0.4 of its atom's shortest bond, so a change in that bond at the face changes the value by that alone.", "The cut leaves half of one plane on each side, and a face that ends in a whole plane can have very different values.", "The cut breaks 4.3 Mn–O (1.86 to 1.89 Å) and 1.4 V–O (1.83 Å) bonds per nm², for the two new faces together.", "The slab's two sides end in the same planes, but their atoms may lie differently, so its energy and stress are their means, and any pair of numbers has one for each.", "In r²SCAN+U (U = 1.7 eV on Mn and 1 eV on V) the crystal is a metal. Here it's relaxed and cut without the U, which our slabs keep only for closed shells, or for magnets with a clear gap. The slab's d or f electrons may still have settled in other orbitals than the crystal's, which isn't checked directly.", "The slab's atoms weren't shaken in DFT, so any distortion that orders the orbitals at the face may have been missed. In our tests with a U on six faces whose ions have a choice of orbitals, shaking lowered two surface energies, by 12 and 23%.", "The slab is bare and stoichiometric. A learned potential (PET-OMat) chose its cut and starting positions, from which r²SCAN relaxed it, with its middle held. A reconstruction may have been missed, and no other thickness was tried.", "The remaining notes are on the crystal's structure and ground state.", "Without a U, r²SCAN can turn an insulating oxide or halide with moments into a metal.", "r²SCAN can give a metal moments that are too large, or that the real one lacks, and can choose the wrong order."], "caution": "The crystal's structure or ground state is in some doubt; see the notes after the results.", "values": {"mean_surface_energy_J_per_m2": 0.64, "work_function_eV": [8.05, 8.37], "mean_tensile_surface_stress_averaged_over_directions_N_per_m": 0.9, "outer_atoms_move_out_from_slab_middle_A": [{"O": 0.07}, {"O": 0.11}], "moment_within_spheres_of_topmost_atoms_μB": [{"Mn": 2.39}, {"Mn": 2.38}], "their_moment_within_spheres_in_the_crystal_μB": [{"Mn": 2.42}, {"Mn": 2.44}]}, "structure": {"cell": {"a": 8.127, "c": 21.373}, "sites": [["Mn", "3a", 0, 0, 0], ["Mn", "3a", 0, 0, 0.2143], ["Mn", "3a", 0, 0, 0.5065], ["V", "3a", 0, 0, 0.7213], ["P", "9b", 0.0021, 0.2855, 0.6087], ["P", "9b", 0.0024, 0.7212, 0.111], ["O", "9b", 0.0072, 0.8145, 0.0488], ["O", "9b", 0.0256, 0.1936, 0.9474], ["O", "9b", 0.0816, 0.2158, 0.5561], ["O", "9b", 0.0863, 0.2199, 0.2642], ["O", "9b", 0.1478, 0.48, 0.3368], ["O", "9b", 0.1596, 0.6851, 0.4373], ["O", "9b", 0.198, 0.7462, 0.8309], ["O", "9b", 0.2014, 0.7542, 0.1231]], "relaxed_in": "r²SCAN", "starting_structure": "a calculated one from the Alexandria database", "slab": {"atoms": 68, "thickness_A": 11.8, "surface_cell": {"a": 8.13, "b": 8.53, "gamma": 90.0}}}, "ground_state": {"method": "r²SCAN", "program": "dft", "energy_above_hull_meV_per_atom": 56, "magnetic_order": "ferrimagnetic", "kind_of_order_is_decided_in_this_method": false}, "notes_on_the_results": {"notes": ["The remaining notes are on the crystal's structure and ground state.", "The magnetic order is undecided, since the lowest states are too close to rank with confidence.", "The ground state's Fermi level lies less than 0.1 eV below a gap of about 1.8 eV, with 1 hole between them for every 34 atoms. A functional without exact exchange, or a high symmetry, can spread out a carrier that the real crystal traps."]}, "run_times": {"this_property": ["The learned potential PET-OMat, first guess at the structure, which DFT may not use (34 atoms): 19 s on 4 vCPUs (AMD EPYC).", "The learned potential PET-OMat, screening and relaxations of candidate slabs, 4 runs: from 2.9 min (at most 96 atoms, 1 face) to 17 min (at most 200 atoms, 11 faces) on 16 vCPUs (AMD EPYC), summing to 28 min.", "r²SCAN relaxation in a fixed cell, 4 runs (68 atoms, 25 k-points, spin-polarised, cell with vacuum): from 4.3 min (10 steps) to 18 min (24 steps) on 16 vCPUs, summing to 48 min.", "r²SCAN single point, 7 runs (spin-polarised): from 2.7 min to 8.5 min (both of those: 68 atoms, 49 k-points, cell with vacuum) on 16 vCPUs, summing to 44 min.", "r²SCAN single point with band energies (68 atoms, 49 k-points, bands at 20 k-points, spin-polarised, cell with vacuum): 4.7 min on 16 vCPUs (AMD EPYC).", "Together these used 33 vCPU-hours.", "These runs were for 4 cuts of its faces together."]}}